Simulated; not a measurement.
{"series": "addition to dangling bonds, as the reaction changes (crystal: 3C-SiC; face: (001)-2×1; cover of the other sites: H; other atom's group: H; at a bare Si atom)", "what_changes": "the reaction", "about": "These values are gathered from the members' own records, and the series may have further members that aren't given here. A pair of members is compared in the methods that have both. The methods disagree on it if two put it in opposite orders, each by more than any stated margin, and it's otherwise too close to tell if one is within that margin. Signs are counted likewise. A percentage is null where the mean size is within the margin. Agreement between methods doesn't show that they're right.", "quantities": [{"quantity": "the barrier from the lowest earlier minimum on the surface to the saddle, in eV", "methods_and_checks": ["Plane-wave PAW DFT on slabs in the DFT code, with no zero-point terms. A learned potential proposed the structures, r²SCAN+rVV10 converged them, and any other method is a single point on those. This sort of step missed our check against measurements. Against the measured activation energy of acetylene's sticking on Si(001), with zero-point terms added and the lowest of our mechanisms, r²SCAN+rVV10 was 0.50 eV too low (311% of its size). On the same structures the error was 0.48 eV (302%) in HSE06-D3(BJ), 0.41 eV (255%) in rev-vdW-DF2, 0.01 eV (6%) in RPBE. An apparent activation energy of sticking is only a rough measure of the saddle's energy from the gas. RPBE has no dispersion term, so can put a state that dispersion binds, as it does a large adsorbed molecule, far too high. The methods' agreement is therefore also counted without it."], "members": [{"member": "C₂H₂(g) → C₂H₂*", "r²SCAN+rVV10": 0.11, "HSE06-D3(BJ)": 0.11, "rev-vdW-DF2": 0.1, "RPBE": 0.21, "ωB97M-V": 0.2}, {"member": "C₂H₄(g) → C₂H₄*", "r²SCAN+rVV10": 0.03, "HSE06-D3(BJ)": 0.03, "rev-vdW-DF2": 0.04, "RPBE": 0.15, "ωB97M-V": 0.11}, {"member": "SiCl₂(g) → SiCl₂*", "note": "A path with no barrier was found."}, {"member": "SiHCl(g) → SiHCl*", "note": "A path with no barrier was found."}, {"member": "SiH₂(g) → SiH₂*", "note": "A path with no barrier was found."}], "agreement": {"margin": 0.03, "all methods but RPBE": {"on_each_member's_sign": {"agree": 1, "disagree": 0, "too_close_to_tell": 1}, "on_each_pair's_order": {"agree": 1, "disagree": 0}}, "all methods": {"on_each_member's_sign": {"agree": 1, "disagree": 0, "too_close_to_tell": 1}, "on_each_pair's_order": {"agree": 1, "disagree": 0}}, "HSE06-D3(BJ) against r²SCAN+rVV10": {"on_each_member's_sign": {"agree": 1, "disagree": 0, "too_close_to_tell": 1}, "on_each_pair's_order": {"agree": 1, "disagree": 0}, "mean_difference": 0.0, "mean_absolute_difference_as_percent_of_the_mean_size": 0.0, "mean_absolute_difference_in_changes_between_members_as_percent_of_their_mean_size": 0.0}, "rev-vdW-DF2 against r²SCAN+rVV10": {"on_each_member's_sign": {"agree": 1, "disagree": 0, "too_close_to_tell": 1}, "on_each_pair's_order": {"agree": 1, "disagree": 0}, "mean_difference": 0.0, "mean_absolute_difference_as_percent_of_the_mean_size": 14.3, "mean_absolute_difference_in_changes_between_members_as_percent_of_their_mean_size": 25.0}, "ωB97M-V against r²SCAN+rVV10": {"on_each_member's_sign": {"agree": 1, "disagree": 0, "too_close_to_tell": 1}, "on_each_pair's_order": {"agree": 1, "disagree": 0}, "mean_difference": 0.085, "mean_absolute_difference_as_percent_of_the_mean_size": 121.4, "mean_absolute_difference_in_changes_between_members_as_percent_of_their_mean_size": 12.5}, "RPBE against r²SCAN+rVV10": {"on_each_member's_sign": {"agree": 1, "disagree": 0, "too_close_to_tell": 1}, "on_each_pair's_order": {"agree": 1, "disagree": 0}, "mean_difference": 0.11, "mean_absolute_difference_as_percent_of_the_mean_size": 157.1, "mean_absolute_difference_in_changes_between_members_as_percent_of_their_mean_size": 25.0}}}, {"quantity": "the largest rise on the whole way from the reactants to the products, any desorption included, in eV", "methods_and_checks": ["Plane-wave PAW DFT on slabs in the DFT code, with no zero-point terms. A learned potential proposed the structures, r²SCAN+rVV10 converged them, and any other method is a single point on those. This sort of step missed our check against measurements. Against the measured activation energy of acetylene's sticking on Si(001), with zero-point terms added and the lowest of our mechanisms, r²SCAN+rVV10 was 0.50 eV too low (311% of its size). On the same structures the error was 0.48 eV (302%) in HSE06-D3(BJ), 0.41 eV (255%) in rev-vdW-DF2, 0.01 eV (6%) in RPBE. An apparent activation energy of sticking is only a rough measure of the saddle's energy from the gas. RPBE has no dispersion term, so can put a state that dispersion binds, as it does a large adsorbed molecule, far too high. The methods' agreement is therefore also counted without it."], "members": [{"member": "C₂H₂(g) → C₂H₂*", "r²SCAN+rVV10": 0.11, "HSE06-D3(BJ)": 0.11, "rev-vdW-DF2": 0.1, "RPBE": 0.3, "ωB97M-V": 0.2}, {"member": "C₂H₄(g) → C₂H₄*", "r²SCAN+rVV10": 0.03, "HSE06-D3(BJ)": 0.03, "rev-vdW-DF2": 0.04, "RPBE": 0.28, "ωB97M-V": 0.11}, {"member": "SiCl₂(g) → SiCl₂*", "note": "A path with no barrier was found. The rise from the adsorbed complex is unknown."}, {"member": "SiHCl(g) → SiHCl*", "note": "No saddle was found.", "r²SCAN+rVV10": 0.0}, {"member": "SiH₂(g) → SiH₂*", "note": "No saddle was found. Its own record lists a doubt.", "r²SCAN+rVV10": 0.0}], "agreement": {"margin": 0.03, "all methods but RPBE": {"on_each_member's_sign": {"agree": 1, "disagree": 0, "too_close_to_tell": 1}, "on_each_pair's_order": {"agree": 1, "disagree": 0}}, "all methods": {"on_each_member's_sign": {"agree": 1, "disagree": 0, "too_close_to_tell": 1}, "on_each_pair's_order": {"agree": 0, "disagree": 0, "too_close_to_tell": 1}}, "HSE06-D3(BJ) against r²SCAN+rVV10": {"on_each_member's_sign": {"agree": 1, "disagree": 0, "too_close_to_tell": 1}, "on_each_pair's_order": {"agree": 1, "disagree": 0}, "mean_difference": 0.0, "mean_absolute_difference_as_percent_of_the_mean_size": 0.0, "mean_absolute_difference_in_changes_between_members_as_percent_of_their_mean_size": 0.0}, "rev-vdW-DF2 against r²SCAN+rVV10": {"on_each_member's_sign": {"agree": 1, "disagree": 0, "too_close_to_tell": 1}, "on_each_pair's_order": {"agree": 1, "disagree": 0}, "mean_difference": 0.0, "mean_absolute_difference_as_percent_of_the_mean_size": 14.3, "mean_absolute_difference_in_changes_between_members_as_percent_of_their_mean_size": 25.0}, "ωB97M-V against r²SCAN+rVV10": {"on_each_member's_sign": {"agree": 1, "disagree": 0, "too_close_to_tell": 1}, "on_each_pair's_order": {"agree": 1, "disagree": 0}, "mean_difference": 0.085, "mean_absolute_difference_as_percent_of_the_mean_size": 121.4, "mean_absolute_difference_in_changes_between_members_as_percent_of_their_mean_size": 12.5}, "RPBE against r²SCAN+rVV10": {"on_each_member's_sign": {"agree": 1, "disagree": 0, "too_close_to_tell": 1}, "on_each_pair's_order": {"agree": 0, "disagree": 0, "too_close_to_tell": 1}, "mean_difference": 0.22, "mean_absolute_difference_as_percent_of_the_mean_size": 314.3, "mean_absolute_difference_in_changes_between_members_as_percent_of_their_mean_size": 75.0}}}, {"quantity": "the saddle's energy from the gas, in eV", "methods_and_checks": ["Plane-wave PAW DFT on slabs in the DFT code, with no zero-point terms. A learned potential proposed the structures, r²SCAN+rVV10 converged them, and any other method is a single point on those. This sort of step missed our check against measurements. Against the measured activation energy of acetylene's sticking on Si(001), with zero-point terms added and the lowest of our mechanisms, r²SCAN+rVV10 was 0.50 eV too low (311% of its size). On the same structures the error was 0.48 eV (302%) in HSE06-D3(BJ), 0.41 eV (255%) in rev-vdW-DF2, 0.01 eV (6%) in RPBE. An apparent activation energy of sticking is only a rough measure of the saddle's energy from the gas. RPBE has no dispersion term, so can put a state that dispersion binds, as it does a large adsorbed molecule, far too high. The methods' agreement is therefore also counted without it."], "members": [{"member": "C₂H₂(g) → C₂H₂*", "r²SCAN+rVV10": -0.07, "HSE06-D3(BJ)": -0.11, "rev-vdW-DF2": -0.06, "RPBE": 0.3, "ωB97M-V": -0.01}, {"member": "C₂H₄(g) → C₂H₄*", "r²SCAN+rVV10": -0.17, "HSE06-D3(BJ)": -0.23, "rev-vdW-DF2": -0.15, "RPBE": 0.28, "ωB97M-V": -0.14}, {"member": "SiCl₂(g) → SiCl₂*", "note": "A path with no barrier was found."}, {"member": "SiHCl(g) → SiHCl*", "note": "A path with no barrier was found."}, {"member": "SiH₂(g) → SiH₂*", "note": "A path with no barrier was found."}], "agreement": {"margin": 0.03, "all methods but RPBE": {"on_each_member's_sign": {"agree": 1, "disagree": 0, "too_close_to_tell": 1}, "on_each_pair's_order": {"agree": 1, "disagree": 0}}, "all methods": {"on_each_member's_sign": {"agree": 0, "disagree": 2}, "on_each_pair's_order": {"agree": 0, "disagree": 0, "too_close_to_tell": 1}}, "HSE06-D3(BJ) against r²SCAN+rVV10": {"on_each_member's_sign": {"agree": 2, "disagree": 0}, "on_each_pair's_order": {"agree": 1, "disagree": 0}, "mean_difference": -0.05, "mean_absolute_difference_as_percent_of_the_mean_size": 41.7, "mean_absolute_difference_in_changes_between_members_as_percent_of_their_mean_size": 20.0}, "rev-vdW-DF2 against r²SCAN+rVV10": {"on_each_member's_sign": {"agree": 2, "disagree": 0}, "on_each_pair's_order": {"agree": 1, "disagree": 0}, "mean_difference": 0.015, "mean_absolute_difference_as_percent_of_the_mean_size": 12.5, "mean_absolute_difference_in_changes_between_members_as_percent_of_their_mean_size": 10.0}, "ωB97M-V against r²SCAN+rVV10": {"on_each_member's_sign": {"agree": 1, "disagree": 0, "too_close_to_tell": 1}, "on_each_pair's_order": {"agree": 1, "disagree": 0}, "mean_difference": 0.045, "mean_absolute_difference_as_percent_of_the_mean_size": 37.5, "mean_absolute_difference_in_changes_between_members_as_percent_of_their_mean_size": 30.0}, "RPBE against r²SCAN+rVV10": {"on_each_member's_sign": {"agree": 0, "disagree": 2}, "on_each_pair's_order": {"agree": 0, "disagree": 0, "too_close_to_tell": 1}, "mean_difference": 0.41, "mean_absolute_difference_as_percent_of_the_mean_size": 341.7, "mean_absolute_difference_in_changes_between_members_as_percent_of_their_mean_size": 80.0}}}, {"quantity": "the adsorption energy, in eV", "methods_and_checks": ["Plane-wave PAW DFT on slabs in the DFT code, with no zero-point terms. A learned potential proposed the structures, r²SCAN+rVV10 converged them, and any other method is a single point on those. This sort of step missed our check against measurements. Against the measured activation energy of acetylene's sticking on Si(001), with zero-point terms added and the lowest of our mechanisms, r²SCAN+rVV10 was 0.50 eV too low (311% of its size). On the same structures the error was 0.48 eV (302%) in HSE06-D3(BJ), 0.41 eV (255%) in rev-vdW-DF2, 0.01 eV (6%) in RPBE. An apparent activation energy of sticking is only a rough measure of the saddle's energy from the gas. RPBE has no dispersion term, so can put a state that dispersion binds, as it does a large adsorbed molecule, far too high. The methods' agreement is therefore also counted without it."], "members": [{"member": "C₂H₂(g) → C₂H₂*", "r²SCAN+rVV10": -0.17, "HSE06-D3(BJ)": -0.22, "rev-vdW-DF2": -0.17, "RPBE": 0.09, "ωB97M-V": -0.21}, {"member": "C₂H₄(g) → C₂H₄*", "r²SCAN+rVV10": -0.21, "HSE06-D3(BJ)": -0.26, "rev-vdW-DF2": -0.19, "RPBE": 0.13, "ωB97M-V": -0.25}, {"member": "SiCl₂(g) → SiCl₂*", "r²SCAN+rVV10": -0.44, "HSE06-D3(BJ)": -0.65, "rev-vdW-DF2": -0.38, "RPBE": 0.2, "ωB97M-V": -0.42}], "agreement": {"margin": 0.03, "all methods but RPBE": {"on_each_member's_sign": {"agree": 3, "disagree": 0}, "on_each_pair's_order": {"agree": 2, "disagree": 0, "too_close_to_tell": 1}}, "all methods": {"on_each_member's_sign": {"agree": 0, "disagree": 3}, "on_each_pair's_order": {"agree": 0, "disagree": 3}}, "HSE06-D3(BJ) against r²SCAN+rVV10": {"on_each_member's_sign": {"agree": 3, "disagree": 0}, "on_each_pair's_order": {"agree": 3, "disagree": 0}, "mean_difference": -0.103, "mean_absolute_difference_as_percent_of_the_mean_size": 37.8, "mean_absolute_difference_in_changes_between_members_as_percent_of_their_mean_size": 59.3}, "rev-vdW-DF2 against r²SCAN+rVV10": {"on_each_member's_sign": {"agree": 3, "disagree": 0}, "on_each_pair's_order": {"agree": 2, "disagree": 0, "too_close_to_tell": 1}, "mean_difference": 0.0267, "mean_absolute_difference_as_percent_of_the_mean_size": 9.8, "mean_absolute_difference_in_changes_between_members_as_percent_of_their_mean_size": 22.2}, "ωB97M-V against r²SCAN+rVV10": {"on_each_member's_sign": {"agree": 3, "disagree": 0}, "on_each_pair's_order": {"agree": 3, "disagree": 0}, "mean_difference": -0.02, "mean_absolute_difference_as_percent_of_the_mean_size": 12.2, "mean_absolute_difference_in_changes_between_members_as_percent_of_their_mean_size": 22.2}, "RPBE against r²SCAN+rVV10": {"on_each_member's_sign": {"agree": 0, "disagree": 3}, "on_each_pair's_order": {"agree": 0, "disagree": 3}, "mean_difference": 0.413, "mean_absolute_difference_as_percent_of_the_mean_size": 151.2, "mean_absolute_difference_in_changes_between_members_as_percent_of_their_mean_size": 140.7}}}, {"quantity": "the reaction energy, in eV", "methods_and_checks": ["Plane-wave PAW DFT on slabs in the DFT code, with no zero-point terms. A learned potential proposed the structures, r²SCAN+rVV10 converged them, and any other method is a single point on those. This sort of step missed our check against measurements. Against the measured activation energy of acetylene's sticking on Si(001), with zero-point terms added and the lowest of our mechanisms, r²SCAN+rVV10 was 0.50 eV too low (311% of its size). On the same structures the error was 0.48 eV (302%) in HSE06-D3(BJ), 0.41 eV (255%) in rev-vdW-DF2, 0.01 eV (6%) in RPBE. An apparent activation energy of sticking is only a rough measure of the saddle's energy from the gas. RPBE has no dispersion term, so can put a state that dispersion binds, as it does a large adsorbed molecule, far too high. The methods' agreement is therefore also counted without it."], "members": [{"member": "C₂H₂(g) → C₂H₂*", "r²SCAN+rVV10": -1.13, "HSE06-D3(BJ)": -1.24, "rev-vdW-DF2": -0.92, "RPBE": -0.46, "ωB97M-V": -1.05}, {"member": "C₂H₄(g) → C₂H₄*", "r²SCAN+rVV10": -0.88, "HSE06-D3(BJ)": -1.0, "rev-vdW-DF2": -0.64, "RPBE": -0.09, "ωB97M-V": -0.89}, {"member": "SiCl₂(g) → SiCl₂*", "r²SCAN+rVV10": -1.8, "HSE06-D3(BJ)": -2.08, "rev-vdW-DF2": -1.54, "RPBE": -0.87, "ωB97M-V": -1.59}, {"member": "SiHCl(g) → SiHCl*", "r²SCAN+rVV10": -2.37, "HSE06-D3(BJ)": -2.59, "rev-vdW-DF2": -2.09, "RPBE": -1.57, "ωB97M-V": -2.1}, {"member": "SiH₂(g) → SiH₂*", "note": "Its own record lists a doubt.", "r²SCAN+rVV10": -2.71, "HSE06-D3(BJ)": -2.89, "rev-vdW-DF2": -2.45, "RPBE": -2.05, "ωB97M-V": -2.43}], "agreement": {"margin": 0.03, "all methods but RPBE": {"on_each_member's_sign": {"agree": 5, "disagree": 0}, "on_each_pair's_order": {"agree": 10, "disagree": 0}}, "all methods": {"on_each_member's_sign": {"agree": 5, "disagree": 0}, "on_each_pair's_order": {"agree": 10, "disagree": 0}}, "HSE06-D3(BJ) against r²SCAN+rVV10": {"on_each_member's_sign": {"agree": 5, "disagree": 0}, "on_each_pair's_order": {"agree": 10, "disagree": 0}, "mean_difference": -0.182, "mean_absolute_difference_as_percent_of_the_mean_size": 10.2, "mean_absolute_difference_in_changes_between_members_as_percent_of_their_mean_size": 9.0}, "rev-vdW-DF2 against r²SCAN+rVV10": {"on_each_member's_sign": {"agree": 5, "disagree": 0}, "on_each_pair's_order": {"agree": 10, "disagree": 0}, "mean_difference": 0.25, "mean_absolute_difference_as_percent_of_the_mean_size": 14.1, "mean_absolute_difference_in_changes_between_members_as_percent_of_their_mean_size": 3.3}, "ωB97M-V against r²SCAN+rVV10": {"on_each_member's_sign": {"agree": 5, "disagree": 0}, "on_each_pair's_order": {"agree": 10, "disagree": 0}, "mean_difference": 0.166, "mean_absolute_difference_as_percent_of_the_mean_size": 9.6, "mean_absolute_difference_in_changes_between_members_as_percent_of_their_mean_size": 15.7}, "RPBE against r²SCAN+rVV10": {"on_each_member's_sign": {"agree": 5, "disagree": 0}, "on_each_pair's_order": {"agree": 10, "disagree": 0}, "mean_difference": 0.77, "mean_absolute_difference_as_percent_of_the_mean_size": 43.3, "mean_absolute_difference_in_changes_between_members_as_percent_of_their_mean_size": 13.7}}}]}